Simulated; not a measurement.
{"formula": "Cs2NaGaF6", "space_group": "R-3m", "property": "band gap", "method": {"name": "HSE06, without phonons or spin–orbit coupling, but for the values that name the coupling", "program": "dft"}, "notes": ["HSE06's band edges were sought on its k-mesh, at points where the ground state's bands lie at or near their edges, and where its own levels pointed to a narrower gap. So a place that symmetry doesn't fix is usually taken from those bands, and is only rough.", "Coordinates of k are in the reciprocal axes of the conventional cell."], "values": {"band_gap_eV": 8.62, "gap_type": "indirect", "valence_top_at": "near k = (0, 0.29, 1.25)", "conduction_bottom_at": "Γ", "least_direct_gap_eV": 8.66, "least_direct_gap_at": "Γ", "band_gap_with_spin_orbit_eV": 8.61}, "structure": {"cell": {"a": 6.227, "c": 30.17}, "sites": [["Cs", "6c", 0, 0, 0.1278], ["Cs", "6c", 0, 0, 0.2818], ["Na", "6c", 0, 0, 0.403], ["Ga", "3a", 0, 0, 0], ["Ga", "3b", 0, 0, 0.5], ["F", "18h", 0.1411, 0.8589, 0.4621], ["F", "18h", 0.1458, 0.8542, 0.036]], "relaxed_in": "r²SCAN", "starting_structure": "a calculated one from the Materials Project"}, "ground_state": {"method": "r²SCAN", "program": "dft", "energy_above_hull_meV_per_atom": 0, "band_gap_eV": 7.3, "magnetic_order": "none"}, "notes_on_the_results": {"notes": ["The gap with spin–orbit coupling is HSE06's, less the 0.01 eV that the coupling takes from the gap in r²SCAN on this structure."], "on_the_method": {"known_error": "In our tests on 19 halides to which it gave over 6 eV, HSE06 was 2 eV narrower than the measured gap on average."}}, "run_times": {"this_property": ["HSE06 single point with band energies (20 atoms, 25 k-points, bands at 4 k-points): 28 s on 16 vCPUs (AMD EPYC).", "r²SCAN+SOC single point with band energies (20 atoms, 32 k-points, with a search for the band edges over many further k-points): 13 s on 16 vCPUs (AMD EPYC).", "Together these used 11 vCPU-minutes.", "Of these, the runs added for a study of the band edges with spin–orbit coupling (methods run: r²SCAN+SOC) used 3.5 vCPU-minutes.", "A calculation may also rest on runs that weren't added for it."]}}